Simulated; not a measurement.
{"formula": "MnInF3", "space_group": "Pm-3m", "property": "phonon spectrum", "method": {"name": "harmonic phonons by finite displacements in r²SCAN+U", "program": "Our DFT code for the forces and phonopy 4.13 for the interpolation, with our own scripts for the force constants and sums", "known_error": "In our tests of r²SCAN, 11 of 136 crystals with a measured structure had an imaginary mode, and in 7 crystals whose lowest mode was at 20i to 73i cm⁻¹, VASP's lay within 9 cm⁻¹ of it."}, "notes": ["The force constants are from frozen waves at 6 distinct wavevectors, on a superlattice that is at least 14 Å across.", "The LO–TO splitting is from Born charges and ε∞ found by perturbation theory in our DFT code with PBEsol+U, on the crystal as relaxed in PBEsol+U, with a U of 3.9 eV on Mn, so the longitudinal modes and the highest frequency are less sure than the rest.", "The optical frequencies at Γ are without the shift of the longitudinal modes.", "The zone's boundary is listed only where a wave doubles the cell.", "The dispersion's lines are in the reciprocal axes of the conventional cell, and run from Γ up to the wave that doubles the primitive cell. A point with * is interpolated, which is least sure for the lowest branches, and can make a real mode imaginary. At ζ = 0 the longitudinal modes have their shift for that direction.", "A negative frequency is an imaginary one.", "The remaining notes are on the crystal's structure and ground state.", "In our tests on five chlorides and bromides, the gap in r²SCAN with a U was up to 1.5 eV too narrow. We have tested no fluoride, whose gap may be several eV too narrow.", "r²SCAN+U can choose the wrong magnetic order, or give one to a crystal that really has none."], "caution": "Some of these results are doubtful; see the notes after them.", "values": {"has_imaginary_modes": true, "most_imaginary_frequency_cm-1": -61, "most_imaginary_at": "Γ", "highest_frequency_cm-1": 477, "optical_frequencies_at_gamma_cm-1": [-61, -61, -61, 114, 114, 114, 138, 138, 138, 381, 381, 381], "highest_longitudinal_frequency_at_gamma_cm-1": 433, "frequencies_at_zone_boundary_cm-1": {"M": [-38, -38, 20, 27, 98, 98, 112, 128, 128, 224, 240, 240, 296, 378, 446], "R": [-33, -33, -33, 21, 21, 21, 127, 127, 127, 239, 239, 239, 296, 296, 477], "X": [-25, -25, 75, 75, 89, 106, 106, 116, 145, 145, 174, 297, 380, 380, 393]}, "dispersion_cm-1": {"(ζ, 0, 0)": {"ζ = 0": [-61, -61, 0, 0, 0, 95, 114, 114, 114, 138, 138, 227, 381, 381, 434], "ζ = 1/8*": [-55, -55, 21, 21, 44, 110, 114, 115, 115, 138, 138, 232, 381, 381, 430], "ζ = 1/4*": [-41, -41, 44, 44, 70, 116, 116, 116, 137, 137, 143, 251, 381, 381, 420], "ζ = 3/8*": [-28, -28, 65, 65, 84, 112, 112, 116, 141, 141, 167, 280, 381, 381, 404], "ζ = 1/2": [-25, -25, 75, 75, 89, 106, 106, 116, 145, 145, 174, 297, 380, 380, 393]}, "(ζ, ζ, 0)": {"ζ = 0": [-61, -61, 0, 0, 0, 95, 114, 114, 114, 138, 138, 227, 381, 381, 434], "ζ = 1/8*": [-57, -49, 31, 36, 55, 108, 109, 116, 121, 137, 151, 238, 372, 381, 435], "ζ = 1/4": [-53, -26, 60, 63, 66, 98, 121, 121, 137, 156, 184, 253, 346, 380, 439], "ζ = 3/8*": [-48, 10, 32, 54, 94, 95, 108, 126, 135, 199, 221, 252, 314, 379, 443], "ζ = 1/2": [-38, -38, 20, 27, 98, 98, 112, 128, 128, 224, 240, 240, 296, 378, 446]}, "(ζ, ζ, ζ)": {"ζ = 0": [-61, -61, 0, 0, 0, 95, 114, 114, 114, 138, 138, 227, 381, 381, 434], "ζ = 1/8*": [-52, -52, 41, 41, 60, 105, 110, 121, 121, 150, 150, 242, 372, 372, 440], "ζ = 1/4*": [-37, -37, 52, 65, 65, 85, 127, 127, 164, 182, 182, 240, 346, 346, 457], "ζ = 3/8*": [-33, -33, 28, 53, 53, 53, 126, 126, 164, 219, 219, 226, 314, 314, 473], "ζ = 1/2": [-33, -33, -33, 21, 21, 21, 127, 127, 127, 239, 239, 239, 296, 296, 477]}}, "density_of_states": {"bin_width_cm-1": 25, "percent_of_modes": [2, 4, 11, 9, 10, 10, 5, 6, 3, 4, 3, 1, 3, 3, 4, 3, 1, 4, 2, 0], "percent_imaginary": 13.0}, "mean_frequency_cm-1": null, "zero_point_energy_meV_per_atom": null, "vibrational_entropy_J_per_K_mol_atoms": null, "isochoric_heat_capacity_J_per_K_mol_atoms": null}, "structure": {"cell": {"a": 4.24}, "sites": [["Mn", "1a", 0, 0, 0], ["In", "1b", 0.5, 0.5, 0.5], ["F", "3d", 0.5, 0, 0]], "relaxed_in": "r²SCAN+U (U = 1.7 eV on Mn)", "starting_structure": "a calculated one from the Materials Project"}, "ground_state": {"method": "r²SCAN+U", "program": "our DFT code", "energy_above_hull_meV_per_atom": 60, "magnetic_order": "antiferromagnetic"}, "notes_on_the_results": {"notes": ["There are imaginary modes at 6 of the 6 wavevectors that were calculated. The lowest calculated mode is 61i cm⁻¹ at Γ. It has 59% of its kinetic energy on F and 38% on In. F moves furthest. So the crystal would distort at 0 K, unless zero-point motion prevents it. Heat can make such a structure stable, which harmonic phonons can't show.", "The sums over the modes don't count as values, since they need every mode to be real. With every imaginary mode, which is 13.0% of all, taken as a real one of the same size, the sums over the zone give a mean frequency of 166 cm⁻¹, a zero-point energy of 30.8 meV per atom, and at 298 K an entropy of 40.2 and a heat capacity of 23.1 J/(K·mol of atoms). The lowest gap in the spectrum runs from 381 to 393 cm⁻¹.", "The forces are those of its calculated antiferromagnetic order at 0 K.", "The remaining notes are on the crystal's structure and ground state.", "Another structure of this formula, one from the Materials Project in space group R3m, lies 7 meV per atom below the crystal."]}, "run_times": {"this_property": ["Our DFT code, r²SCAN+U single point (10 atoms, 128 k-points, spin-polarised): 13 s on 4 vCPUs (Intel Xeon).", "Our DFT code, r²SCAN+U single point, 15 runs (spin-polarised): from 5 s (10 atoms, 128 k-points) to 47 s (40 atoms, 32 k-points) on 16 vCPUs, summing to 4.6 min.", "Our DFT code, PBEsol+U single point (10 atoms, 4×4×4 k-mesh, spin-polarised): 7 s on 4 vCPUs (Intel Xeon).", "Our DFT code, PBEsol+U relaxation, 2 runs (10 atoms, spin-polarised): 6 s (4×4×4 k-mesh, 5 steps) and 8 s (7×7×7 k-mesh, 2 steps) on 4 vCPUs (Intel Xeon).", "Our DFT code, PBEsol+U single point with band energies, 3 runs (10 atoms, 7×7×7 k-mesh, spin-polarised): from 7 s (bands at 12 k-points) to 12 s (bands at 33 k-points) on 4 vCPUs (Intel Xeon), summing to 28 s.", "Our DFT code, PBEsol+U DFPT permittivity and Born charges with their ground state (10 atoms, 5×5×5 k-mesh, further k-points of its own for the field's response, spin-polarised): 12 s on 16 vCPUs (AMD EPYC).", "phonopy, phonon spectrum and thermal properties from given force constants (5 atoms): 2 s on 4 vCPUs (AMD EPYC).", "phonopy, phonon density of states from given force constants (5 atoms): 2 s on 4 vCPUs (AMD EPYC).", "phonopy, phonon dispersion from given force constants (5 atoms): 2 s on 4 vCPUs (AMD EPYC).", "Together these used 81 vCPU-minutes."]}}